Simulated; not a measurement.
{"material": "amorphous Nb₃₇La₃₆Hf₂₇ oxide", "nominal_atomic_percent": {"Hf": 8.99, "La": 11.98, "Nb": 12.31, "O": 66.72}, "how_its_cells_were_made": "The learned potential PET-MAD-S 1.6 cooled 6 melts of about 99 atoms (starting temperature 4200 to 4500 K) at 92 to 99 K/ps, with its pressure corrected to DFT's, to 45% of their starting temperature, and then to 300 K in a few ps. VASP, in r²SCAN+rVV10 without spin, then relaxed each glass's atoms and volume at 0 K. Springs kept the hot anions from pairing. So fast a quench leaves more disorder than a real glass has, and the composition may really crystallise or unmix.", "cells": 6, "density": {"method": "The volume that VASP's r²SCAN+rVV10 gave after the learned potential's quench.", "known_error": "It was 4% from the measured density (root mean square) in 45 oxide glasses and dense films.", "g_per_cm3": 6.46}, "thermal_conductivity": {"method": "Calculated by the harmonic theory of Allen and Feldman, in r²SCAN+rVV10 without spin, by our plane-wave PAW DFT code. That relaxed each cell's atoms again at its volume, to 0.003 eV/Å, and found its force constants by perturbation theory, at 500 eV and Γ. They were interpolated to 4×4×4 wavevectors, with the long-ranged forces of the Born charges. A mode's diffusivity sums its couplings to the others by the heat flux, and we gave that sum's delta function a Gaussian's standard deviation of 0.99 to 1 meV, which is four spacings of the lower half of the modes. The modes have Bose–Einstein statistics, and the structure is frozen at every temperature. Anharmonicity, the long free paths of sound waves, any electrons' heat and a film's interfaces are left out.", "known_error": "It usually reads low, and it failed its check on films. For about 55 bulk oxide glasses at room temperature, it gave a median 0.8 of the measured value, and 0.65 to 1.1 for eight in ten. About a quarter of those were measured as diffusivities, which we multiplied by our own heat capacities. For 19 oxide and nitride films the median was 0.8 too, but that range was 0.5 to 1.6, and it predicted the changes between one laboratory's films no better than assuming none. In–Zn and In–Ga–Zn oxides read 0.45 to 0.75, and no oxide of Hf or Zr could be checked. Other temperatures are nearly unchecked, and the cold values can be much lower still, as Si₃N₄'s was at 100 K.", "numerical_tests": "In tests on three to fourteen oxide cells each, other k-points, a higher cutoff or HSE06 moved the value at 300 K by under 2%. Twice the atoms moved Al₂O₃'s by 2%, and SiO₂'s by −1 ± 8%. VASP's force constants, with our own sum, agreed within 3% in two cells.", "cautions": ["Some of these results are doubtful; see the notes after them."], "at_300_k_w_per_m_k": 0.746, "its_standard_error_over_the_cells": 0.01, "by_cell_at_300_k_w_per_m_k": {"1": 0.769, "2": 0.759, "3": 0.729, "4": 0.723, "5": 0.778, "6": 0.719}, "thermal_diffusivity_at_300_k_mm2_per_s": 0.327, "by_temperature_w_per_m_k": {"100 K": 0.39, "150 K": 0.525, "200 K": 0.624, "250 K": 0.695, "300 K": 0.746, "400 K": 0.81, "500 K": 0.846, "600 K": 0.868}, "notes_on_the_results": {"cautions": ["In cell 6, some interpolated modes away from Γ are imaginary, and are left out."]}}, "minimum_thermal_conductivity": {"method": "Cahill and Pohl's formula, for comparison, with the speeds of sound from Voigt's averages of VASP's r²SCAN+rVV10 elastic constants. For those a learned potential proposed how the ions follow a strain.", "known_error": "For about 75 oxides and nitrides, the value at 300 K was a median 1.0 times the measured one, and 0.7 to 1.6 for eight in ten. Such cells' Young's moduli average about a fifth under the measured ones, so the speeds are probably a tenth low.", "longitudinal_and_transverse_speeds_km_per_s": [4.61, 2.27], "at_300_k_w_per_m_k": 0.8, "at_high_temperature_w_per_m_k": 0.87}, "thermodynamics": {"method": "Our harmonic sums over the same r²SCAN+rVV10 modes of our DFT code, at constant volume.", "known_error": "They weren't checked against measurements. They leave out anharmonicity, expansion, the glass transition and the configurational entropy.", "heat_capacity_j_per_g_k": {"100 K": 0.159, "150 K": 0.231, "200 K": 0.285, "250 K": 0.324, "300 K": 0.353, "400 K": 0.389, "500 K": 0.41, "600 K": 0.422}, "vibrational_entropy_at_300_k_j_per_k_and_mole_of_atoms": 21.8, "zero_point_energy_mev_per_atom": 64.1}, "vibrations": {"method": "Our sums over the same harmonic r²SCAN+rVV10 modes and Allen–Feldman diffusivities of our DFT code, with the cells pooled. A participation ratio is 1 where all atoms share a mode's energy equally.", "known_error": "They weren't checked against measurements. In four cells of various glasses, VASP's wavenumbers agreed within about 5 cm⁻¹ (root mean square). So small a cell describes the lowest band poorly, and overstates a localised mode's participation ratio.", "columns": ["per cent of the modes", "their mean diffusivity in mm²/s", "per cent of the conductivity at 300 K", "their mean participation ratio at Γ", "per cent of the infrared intensity at Γ, by the Born charges of every cell"], "by_wavenumber_per_cm": {"0 to 50": [2.7, 0.711, 7.5, 0.2, 0.3], "50 to 100": [9.3, 0.464, 16.7, 0.24, 1.4], "100 to 150": [10.2, 0.379, 14.8, 0.3, 3.0], "150 to 200": [9.7, 0.305, 11.0, 0.38, 5.6], "200 to 250": [9.0, 0.253, 8.1, 0.38, 7.9], "250 to 300": [8.3, 0.257, 7.3, 0.37, 9.4], "300 to 350": [7.5, 0.282, 6.8, 0.36, 10.6], "350 to 400": [7.2, 0.287, 6.3, 0.34, 11.3], "400 to 450": [6.5, 0.283, 5.2, 0.31, 8.3], "450 to 500": [5.7, 0.266, 3.9, 0.26, 7.3], "500 to 550": [4.7, 0.28, 3.1, 0.24, 8.0], "550 to 600": [4.6, 0.279, 2.8, 0.24, 7.1], "600 to 650": [3.8, 0.31, 2.3, 0.24, 7.2], "650 to 700": [2.5, 0.354, 1.6, 0.24, 4.3], "700 to 750": [2.5, 0.337, 1.3, 0.24, 3.3], "750 to 800": [2.5, 0.245, 0.8, 0.18, 2.3], "800 to 850": [2.5, 0.107, 0.3, 0.1, 1.6], "850 to 900": [0.8, 0.084, 0.1, 0.05, 0.8], "900 to 950": [0.2, 0.025, 0.0, 0.03, 0.1]}}, "dielectric_response": {"method": "Perturbation theory in r²SCAN+rVV10 by our DFT code, on a shifted 2×2×2 mesh, with the ions' part from the harmonic modes at Γ. One soft mode can dominate that part in a cell, so these are medians over every cell.", "known_error": "These weren't themselves checked against measurements. In 356 oxide cells both constants were a median 2% above those of a method in VASP, whose static constant erred by about 25% against measured oxides. That one was 1.6 to 1.8 times too high for five of nine films with much La or Zr, and only 0.4 to 0.6 of the four highest measured constants, those of Nb₂O₅, SrTa₂O₆, LaLuO₃ and a bismuth borate.", "electronic_dielectric_constant": 4.42, "static_dielectric_constant": 24.1, "mean_born_charges_e": {"Hf": 5.02, "La": 4.38, "Nb": 5.63, "O": -2.5}}, "run_times": ["r²SCAN+rVV10 relaxation, perturbation theory with a field and Allen–Feldman sums in our DFT code, 6 runs (99 to 100 atoms): 657 to 1,275 s each on 16 vCPUs (AMD EPYC, Intel Xeon)."]}